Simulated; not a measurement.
{"series": "Capture at the levels of S_Si–Ni_i in silicon", "what_changes": "the charge", "about": "These values are gathered from the members' own records, and the series may have further members that aren't given here. A pair of members is compared in the methods that have both. The methods disagree on it if two put it in opposite orders, each by more than any stated margin, and it's otherwise too close to tell if one is within that margin. Signs are counted likewise. A percentage is null where the mean size is within the margin. Agreement between methods doesn't show that they're right.", "quantities": [{"quantity": "the level above the valence band, in eV", "methods_and_checks": ["DFT, in supercells of 120 to 224 sites, with the screened hybrid HSE06, r²SCAN with 1/ε∞ of exact exchange (DD-r²SCAN), the middle-range hybrid HISS and plain r²SCAN. Each has its own band edges and its own curves, along the line between the two charges' minima. A small v is a vacancy. HSE06's levels passed their lab check, missing 55 measured ones, mostly in Si, Ge and GaN, by 0.13 eV on average (10% of the gap), while HISS's and r²SCAN's failed it. HSE06's differences within a host missed by 0.14 eV, nearly their own mean size, its only three in oxides were about 0.4 eV too shallow, and no gate oxide or silicon nitride was checked."], "members": [{"member": "(+2/+1)", "note": "Its own record has further notes.", "HSE06": 0.48, "DD-r²SCAN": 0.41, "HISS": 0.65, "r²SCAN": 0.17}, {"member": "(+1/0)", "note": "Its own record has further notes. In S_Si–Ni_i(+1), S has left its site. In S_Si–Ni_i(0), S has left its site.", "HSE06": 0.51, "DD-r²SCAN": 0.46, "HISS": 0.78, "r²SCAN": 0.23}], "agreement": {"margin": 0.03, "all methods": {"on_each_member's_sign": {"agree": 2, "disagree": 0}, "on_each_pair's_order": {"agree": 0, "disagree": 0}}, "DD-r²SCAN against HSE06": {"on_each_member's_sign": {"agree": 2, "disagree": 0}, "on_each_pair's_order": {"agree": 0, "disagree": 0}, "mean_difference": -0.06, "mean_absolute_difference_as_percent_of_the_mean_size": 12.1, "mean_absolute_difference_in_changes_between_members_as_percent_of_their_mean_size": 66.7}, "HISS against HSE06": {"on_each_member's_sign": {"agree": 2, "disagree": 0}, "on_each_pair's_order": {"agree": 0, "disagree": 0}, "mean_difference": 0.22, "mean_absolute_difference_as_percent_of_the_mean_size": 44.4, "mean_absolute_difference_in_changes_between_members_as_percent_of_their_mean_size": 333.3}, "r²SCAN against HSE06": {"on_each_member's_sign": {"agree": 2, "disagree": 0}, "on_each_pair's_order": {"agree": 0, "disagree": 0}, "mean_difference": -0.295, "mean_absolute_difference_as_percent_of_the_mean_size": 59.6, "mean_absolute_difference_in_changes_between_members_as_percent_of_their_mean_size": 100.0}}}, {"quantity": "the mean of the two charges' relaxation energies, in eV", "methods_and_checks": ["DFT, in supercells of 120 to 224 sites, with the screened hybrid HSE06, r²SCAN with 1/ε∞ of exact exchange (DD-r²SCAN), the middle-range hybrid HISS and plain r²SCAN. Each has its own band edges and its own curves, along the line between the two charges' minima. A small v is a vacancy. These missed their lab check: 20 in HSE06, mostly in GaN, were too large by 0.17 eV on average (53% of their mean), as an offset and not a factor, though changes within a host were good to 28%."], "members": [{"member": "(+2/+1)", "note": "Its own record has further notes.", "HSE06": 0.1, "DD-r²SCAN": 0.08, "HISS": 0.21, "r²SCAN": 0.06}, {"member": "(+1/0)", "note": "Its own record has further notes. In S_Si–Ni_i(+1), S has left its site. In S_Si–Ni_i(0), S has left its site.", "HSE06": 0.21, "DD-r²SCAN": 0.2, "HISS": 0.27, "r²SCAN": 0.17}], "agreement": {"margin": 0.03, "all methods": {"on_each_member's_sign": {"agree": 2, "disagree": 0}, "on_each_pair's_order": {"disagree": 0}}, "DD-r²SCAN against HSE06": {"on_each_member's_sign": {"agree": 2, "disagree": 0}, "on_each_pair's_order": {"disagree": 0}, "mean_difference": -0.015, "mean_absolute_difference_as_percent_of_the_mean_size": 9.7, "mean_absolute_difference_in_changes_between_members_as_percent_of_their_mean_size": 9.1}, "HISS against HSE06": {"on_each_member's_sign": {"agree": 2, "disagree": 0}, "on_each_pair's_order": {"disagree": 0}, "mean_difference": 0.085, "mean_absolute_difference_as_percent_of_the_mean_size": 54.8, "mean_absolute_difference_in_changes_between_members_as_percent_of_their_mean_size": 45.5}, "r²SCAN against HSE06": {"on_each_member's_sign": {"agree": 2, "disagree": 0}, "on_each_pair's_order": {"disagree": 0}, "mean_difference": -0.04, "mean_absolute_difference_as_percent_of_the_mean_size": 25.8, "mean_absolute_difference_in_changes_between_members_as_percent_of_their_mean_size": 0.0}}}, {"quantity": "the classical barrier to capturing a hole, in eV, where the level is in the gap and the curves give one under 2.5", "methods_and_checks": ["DFT, in supercells of 120 to 224 sites, with the screened hybrid HSE06, r²SCAN with 1/ε∞ of exact exchange (DD-r²SCAN), the middle-range hybrid HISS and plain r²SCAN. Each has its own band edges and its own curves, along the line between the two charges' minima. A small v is a vacancy. These missed their lab check: half of 16 in HSE06 were 0.12 to 2.3 eV where the measured activation energy is under 0.09, so a high one doesn't show that the real capture is slow."], "members": [{"member": "(+2/+1)", "note": "Its own record has further notes.", "HSE06": 0.22, "DD-r²SCAN": 0.28, "HISS": 0.09, "r²SCAN": 0.03}, {"member": "(+1/0)", "note": "Its own record has further notes. In S_Si–Ni_i(+1), S has left its site. In S_Si–Ni_i(0), S has left its site. HSE06's, DD-r²SCAN's, HISS's and r²SCAN's rest on an extended curve."}]}]}